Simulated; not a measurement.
{"series": "Dopants on 2% of the W sites of 2H-WS₂ (3.7×10²⁰ cm⁻³)", "what_changes": "the dopant", "about": "These values are gathered from the members' own records, and the series may have further members that aren't given here. A pair of members is compared in the methods that have both. The methods disagree on it if two put it in opposite orders, each by more than any stated margin, and it's otherwise too close to tell if one is within that margin. Signs are counted likewise. A percentage is null where the mean size is within the margin. Agreement between methods doesn't show that they're right.", "quantities": [{"quantity": "free electrons for each dopant, with holes negative", "methods_and_checks": ["Plane-wave PAW calculations in VASP 6.6.1 (our patched build) of ordered supercells with the undoped lattice, on r²SCAN's structures (with rVV10 in a layered host), with no spin–orbit coupling. Our own script unfolds their bands onto the host's."], "members": [{"member": "V", "r²SCAN": -1.0, "TASK": -1.0, "LAK": -1.0}, {"member": "Nb", "r²SCAN": -1.0, "TASK": -1.0, "LAK": -1.0}, {"member": "Ta", "r²SCAN": -1.0, "TASK": -1.0, "LAK": -1.0}], "agreement": {"margin": 0.15, "all methods": {"on_each_member's_sign": {"agree": 3, "disagree": 0}, "on_each_pair's_order": {"agree": 0, "disagree": 0, "too_close_to_tell": 3}}, "TASK against r²SCAN": {"on_each_member's_sign": {"agree": 3, "disagree": 0}, "on_each_pair's_order": {"agree": 0, "disagree": 0, "too_close_to_tell": 3}, "mean_difference": 0.0, "mean_absolute_difference_as_percent_of_the_mean_size": 0.0, "mean_absolute_difference_in_changes_between_members_as_percent_of_their_mean_size": null}, "LAK against r²SCAN": {"on_each_member's_sign": {"agree": 3, "disagree": 0}, "on_each_pair's_order": {"agree": 0, "disagree": 0, "too_close_to_tell": 3}, "mean_difference": 0.0, "mean_absolute_difference_as_percent_of_the_mean_size": 0.0, "mean_absolute_difference_in_changes_between_members_as_percent_of_their_mean_size": null}}}, {"quantity": "the change in the gap between the host's band edges, at the undoped lattice, in eV", "methods_and_checks": ["Plane-wave PAW calculations in VASP 6.6.1 (our patched build) of ordered supercells with the undoped lattice, on r²SCAN's structures (with rVV10 in a layered host), with no spin–orbit coupling. Our own script unfolds their bands onto the host's. None of these functionals has the carriers' dynamical screening, which narrows a real doped crystal's gap, and only the hybrid has part of their exchange. The gap's narrowing by carriers missed our check: for Si in β-Ga₂O₃ and Zn in GaAs, HSE06 gave only about 12% of that inferred from measurements, and the meta-GGAs about 5%. For 11 isovalent dopants in tetrahedral hosts and In₂O₃, HSE06's change of gap, with the lattice free, always had the measured sign, and a median error of 0.02 eV, or 18% (15 to 34% in the meta-GGAs). It missed our check on the differences between one host's dopants. The array's shape matters. For 147 dopants in two shapes of cell, scaled to one concentration, r²SCAN's change of gap differed by a median of 0.012 eV (28% of it), and for one in ten by over 0.04 eV, or more than its own size. The edges are the host's own, at Γ and at 0.53 of the way from Γ to K, and each is the mean of any states that the dopant splits, at one k-point of the cell. Its own states, a split-off one or another valley may lie further into the gap."], "members": [{"member": "V", "r²SCAN": -0.031, "TASK": -0.04, "LAK": -0.035}, {"member": "Nb", "r²SCAN": -0.025, "TASK": -0.032, "LAK": -0.028}, {"member": "Ta", "r²SCAN": -0.027, "TASK": -0.034, "LAK": -0.03}], "agreement": {"margin": 0.01, "all methods": {"on_each_member's_sign": {"agree": 3, "disagree": 0}, "on_each_pair's_order": {"agree": 0, "disagree": 0, "too_close_to_tell": 3}}, "TASK against r²SCAN": {"on_each_member's_sign": {"agree": 3, "disagree": 0}, "on_each_pair's_order": {"agree": 0, "disagree": 0, "too_close_to_tell": 3}, "mean_difference": -0.00767, "mean_absolute_difference_as_percent_of_the_mean_size": 27.7, "mean_absolute_difference_in_changes_between_members_as_percent_of_their_mean_size": null}, "LAK against r²SCAN": {"on_each_member's_sign": {"agree": 3, "disagree": 0}, "on_each_pair's_order": {"agree": 0, "disagree": 0, "too_close_to_tell": 3}, "mean_difference": -0.00333, "mean_absolute_difference_as_percent_of_the_mean_size": 12.0, "mean_absolute_difference_in_changes_between_members_as_percent_of_their_mean_size": null}}}, {"quantity": "the change in the gap once the lattice is free, in eV", "methods_and_checks": ["Plane-wave PAW calculations in VASP 6.6.1 (our patched build) of ordered supercells with the undoped lattice, on r²SCAN's structures (with rVV10 in a layered host), with no spin–orbit coupling. Our own script unfolds their bands onto the host's. None of these functionals has the carriers' dynamical screening, which narrows a real doped crystal's gap, and only the hybrid has part of their exchange. The gap's narrowing by carriers missed our check: for Si in β-Ga₂O₃ and Zn in GaAs, HSE06 gave only about 12% of that inferred from measurements, and the meta-GGAs about 5%. For 11 isovalent dopants in tetrahedral hosts and In₂O₃, HSE06's change of gap, with the lattice free, always had the measured sign, and a median error of 0.02 eV, or 18% (15 to 34% in the meta-GGAs). It missed our check on the differences between one host's dopants. The array's shape matters. For 147 dopants in two shapes of cell, scaled to one concentration, r²SCAN's change of gap differed by a median of 0.012 eV (28% of it), and for one in ten by over 0.04 eV, or more than its own size. The edges are the host's own, at Γ and at 0.53 of the way from Γ to K, and each is the mean of any states that the dopant splits, at one k-point of the cell. Its own states, a split-off one or another valley may lie further into the gap. To that is added the undoped host's change of gap, in r²SCAN+rVV10, under the strain that would free the doped cell."], "members": [{"member": "V", "r²SCAN": -0.056, "TASK": -0.065, "LAK": -0.06}, {"member": "Nb", "r²SCAN": -0.05, "TASK": -0.057, "LAK": -0.053}, {"member": "Ta", "r²SCAN": -0.051, "TASK": -0.059, "LAK": -0.055}], "agreement": {"margin": 0.01, "all methods": {"on_each_member's_sign": {"agree": 3, "disagree": 0}, "on_each_pair's_order": {"agree": 0, "disagree": 0, "too_close_to_tell": 3}}, "TASK against r²SCAN": {"on_each_member's_sign": {"agree": 3, "disagree": 0}, "on_each_pair's_order": {"agree": 0, "disagree": 0, "too_close_to_tell": 3}, "mean_difference": -0.008, "mean_absolute_difference_as_percent_of_the_mean_size": 15.3, "mean_absolute_difference_in_changes_between_members_as_percent_of_their_mean_size": null}, "LAK against r²SCAN": {"on_each_member's_sign": {"agree": 3, "disagree": 0}, "on_each_pair's_order": {"agree": 0, "disagree": 0, "too_close_to_tell": 3}, "mean_difference": -0.00367, "mean_absolute_difference_as_percent_of_the_mean_size": 7.0, "mean_absolute_difference_in_changes_between_members_as_percent_of_their_mean_size": null}}}, {"quantity": "the Fermi level's depth into the valence band, in eV", "methods_and_checks": ["Plane-wave PAW calculations in VASP 6.6.1 (our patched build) of ordered supercells with the undoped lattice, on r²SCAN's structures (with rVV10 in a layered host), with no spin–orbit coupling. Our own script unfolds their bands onto the host's. The rise of the absorption edge, or of the Fermi level over the valence edge, missed our check: for 10 donors in oxides and GaN, HSE06's was always above the measured one, by a median of 0.24 eV, or 82%, and the meta-GGAs' by 0.23 to 0.29 eV. It had the right order in 39 of the 41 pairs of one lab's samples that differ by over 0.05 eV. Between two shapes of cell, for 120 donors and acceptors in r²SCAN, the dopant's effect on the Fermi level differed by a median of 0.006 eV (2% of its depth), and for one in ten by over 0.04 eV (9%). Its effect on the mass differed by under 4% of the mass for nine in ten. "], "members": [{"member": "V", "r²SCAN": 0.243, "TASK": 0.25, "LAK": 0.25}, {"member": "Nb", "r²SCAN": 0.249, "TASK": 0.258, "LAK": 0.258}, {"member": "Ta", "r²SCAN": 0.247, "TASK": 0.256, "LAK": 0.255}], "agreement": {"margin": 0.03, "all methods": {"on_each_member's_sign": {"agree": 3, "disagree": 0}, "on_each_pair's_order": {"agree": 0, "disagree": 0, "too_close_to_tell": 3}}, "TASK against r²SCAN": {"on_each_member's_sign": {"agree": 3, "disagree": 0}, "on_each_pair's_order": {"agree": 0, "disagree": 0, "too_close_to_tell": 3}, "mean_difference": 0.00833, "mean_absolute_difference_as_percent_of_the_mean_size": 3.4, "mean_absolute_difference_in_changes_between_members_as_percent_of_their_mean_size": null}, "LAK against r²SCAN": {"on_each_member's_sign": {"agree": 3, "disagree": 0}, "on_each_pair's_order": {"agree": 0, "disagree": 0, "too_close_to_tell": 3}, "mean_difference": 0.008, "mean_absolute_difference_as_percent_of_the_mean_size": 3.2, "mean_absolute_difference_in_changes_between_members_as_percent_of_their_mean_size": null}}}, {"quantity": "the holes' optical mass, in free electron masses", "methods_and_checks": ["Plane-wave PAW calculations in VASP 6.6.1 (our patched build) of ordered supercells with the undoped lattice, on r²SCAN's structures (with rVV10 in a layered host), with no spin–orbit coupling. Our own script unfolds their bands onto the host's. The masses missed our check against measured plasma energies: for 10 pairs of host and dopant, HSE06's median error was 32%, and the meta-GGAs' 19 to 34%. In HSE06, Mo in In₂O₃ got no mass, and counts as a miss. P in Ge was within 1%, Sn in In₂O₃ about 10% too light, C in GaAs 45% too heavy, and Nb in SrTiO₃ 65% too light. Two labs' masses for Al in ZnO themselves differ by a factor of 1.8. Between two shapes of cell, for 120 donors and acceptors in r²SCAN, the dopant's effect on the Fermi level differed by a median of 0.006 eV (2% of its depth), and for one in ten by over 0.04 eV (9%). Its effect on the mass differed by under 4% of the mass for nine in ten."], "members": [{"member": "V", "r²SCAN": 0.726, "TASK": 0.695, "LAK": 0.706}, {"member": "Nb", "r²SCAN": 0.717, "TASK": 0.687, "LAK": 0.698}, {"member": "Ta", "r²SCAN": 0.719, "TASK": 0.689, "LAK": 0.7}], "agreement": {"margin": 0.06, "all methods": {"on_each_member's_sign": {"agree": 3, "disagree": 0}, "on_each_pair's_order": {"agree": 0, "disagree": 0, "too_close_to_tell": 3}}, "TASK against r²SCAN": {"on_each_member's_sign": {"agree": 3, "disagree": 0}, "on_each_pair's_order": {"agree": 0, "disagree": 0, "too_close_to_tell": 3}, "mean_difference": -0.0303, "mean_absolute_difference_as_percent_of_the_mean_size": 4.2, "mean_absolute_difference_in_changes_between_members_as_percent_of_their_mean_size": null}, "LAK against r²SCAN": {"on_each_member's_sign": {"agree": 3, "disagree": 0}, "on_each_pair's_order": {"agree": 0, "disagree": 0, "too_close_to_tell": 3}, "mean_difference": -0.0193, "mean_absolute_difference_as_percent_of_the_mean_size": 2.7, "mean_absolute_difference_in_changes_between_members_as_percent_of_their_mean_size": null}}}, {"quantity": "the holes' optical mass over that of the undoped host's rigid bands with as many, less one, in %", "methods_and_checks": ["Plane-wave PAW calculations in VASP 6.6.1 (our patched build) of ordered supercells with the undoped lattice, on r²SCAN's structures (with rVV10 in a layered host), with no spin–orbit coupling. Our own script unfolds their bands onto the host's. Between two shapes of cell, for 120 donors and acceptors in r²SCAN, the dopant's effect on the Fermi level differed by a median of 0.006 eV (2% of its depth), and for one in ten by over 0.04 eV (9%). Its effect on the mass differed by under 4% of the mass for nine in ten."], "members": [{"member": "V", "r²SCAN": 3.0, "TASK": 2.0, "LAK": 3.0}, {"member": "Nb", "r²SCAN": 2.0, "TASK": 1.0, "LAK": 2.0}, {"member": "Ta", "r²SCAN": 2.0, "TASK": 1.0, "LAK": 2.0}], "agreement": {"margin": 8.0, "all methods": {"on_each_member's_sign": {"agree": 0, "disagree": 0, "too_close_to_tell": 3}, "on_each_pair's_order": {"agree": 0, "disagree": 0, "too_close_to_tell": 3}}, "TASK against r²SCAN": {"on_each_member's_sign": {"agree": 0, "disagree": 0, "too_close_to_tell": 3}, "on_each_pair's_order": {"agree": 0, "disagree": 0, "too_close_to_tell": 3}, "mean_difference": -1.0, "mean_absolute_difference_as_percent_of_the_mean_size": null, "mean_absolute_difference_in_changes_between_members_as_percent_of_their_mean_size": null}, "LAK against r²SCAN": {"on_each_member's_sign": {"agree": 0, "disagree": 0, "too_close_to_tell": 3}, "on_each_pair's_order": {"agree": 0, "disagree": 0, "too_close_to_tell": 3}, "mean_difference": 0.0, "mean_absolute_difference_as_percent_of_the_mean_size": null, "mean_absolute_difference_in_changes_between_members_as_percent_of_their_mean_size": null}}}, {"quantity": "the lattice's mean linear strain over the dopants' density, in Å³", "methods_and_checks": ["r²SCAN+rVV10 in VASP 6.6.1 (our patched build): the stress of an ordered supercell, relaxed at the undoped lattice, over the host's stiffness. Against measured lattices, for 17 dopants in Si, Ge, diamond, GaAs, GaSb and two oxides, the median error in the strain over the dopants' density was 0.25 Å³, or 9%, with every sign right, which passed our check. In those oxides, Nb's in SrTiO₃ was 1% too large, and Sn's in In₂O₃ 37% too small. It has no layered host."], "members": [{"member": "V", "r²SCAN+rVV10": -3.21}, {"member": "Nb", "r²SCAN+rVV10": -1.14}, {"member": "Ta", "r²SCAN+rVV10": -1.23}]}, {"quantity": "the strain across c over the dopants' density, in Å³", "methods_and_checks": ["r²SCAN+rVV10 in VASP 6.6.1 (our patched build): the stress of an ordered supercell, relaxed at the undoped lattice, over the host's stiffness. Against measured lattices, for 17 dopants in Si, Ge, diamond, GaAs, GaSb and two oxides, the median error in the strain over the dopants' density was 0.25 Å³, or 9%, with every sign right, which passed our check. In those oxides, Nb's in SrTiO₃ was 1% too large, and Sn's in In₂O₃ 37% too small. It has no layered host."], "members": [{"member": "V", "r²SCAN+rVV10": 1.56}, {"member": "Nb", "r²SCAN+rVV10": 4.28}, {"member": "Ta", "r²SCAN+rVV10": 4.16}]}, {"quantity": "the strain along c over the dopants' density, in Å³", "methods_and_checks": ["r²SCAN+rVV10 in VASP 6.6.1 (our patched build): the stress of an ordered supercell, relaxed at the undoped lattice, over the host's stiffness. Against measured lattices, for 17 dopants in Si, Ge, diamond, GaAs, GaSb and two oxides, the median error in the strain over the dopants' density was 0.25 Å³, or 9%, with every sign right, which passed our check. In those oxides, Nb's in SrTiO₃ was 1% too large, and Sn's in In₂O₃ 37% too small. It has no layered host."], "members": [{"member": "V", "r²SCAN+rVV10": -12.76}, {"member": "Nb", "r²SCAN+rVV10": -11.98}, {"member": "Ta", "r²SCAN+rVV10": -12.0}]}, {"quantity": "the scattering potential for holes, in eV Å³", "methods_and_checks": ["Plane-wave PAW calculations in VASP 6.6.1 (our patched build) of ordered supercells with the undoped lattice, on r²SCAN's structures (with rVV10 in a layered host), with no spin–orbit coupling. Our own script unfolds their bands onto the host's. The array folds host states near the valence edge onto each other, and the dopant's self-consistent potential mixes them. The scattering potential is the root-mean-square matrix element between those that first become nearly level, about 0.34 eV from the edge and 0.46 Å⁻¹ apart, times the cell's volume. Where a second band is nearly level at the same wavevector, the mean includes the element with it too, which may be zero by symmetry. In the Born approximation the rate of scattering between them goes as its square. It isn't a mobility, and says nothing of scattering between other states. It's left out where the dopant mixes them strongly with further levels. It hasn't been checked against measurements."], "members": [{"member": "V", "r²SCAN": 120.0, "TASK": 130.0, "LAK": 120.0}, {"member": "Nb", "r²SCAN": 110.0, "TASK": 120.0, "LAK": 110.0}, {"member": "Ta", "r²SCAN": 120.0, "TASK": 130.0, "LAK": 120.0}], "agreement": {"margin": 10.0, "all methods": {"on_each_member's_sign": {"agree": 3, "disagree": 0}, "on_each_pair's_order": {"agree": 0, "disagree": 0, "too_close_to_tell": 3}}, "TASK against r²SCAN": {"on_each_member's_sign": {"agree": 3, "disagree": 0}, "on_each_pair's_order": {"agree": 0, "disagree": 0, "too_close_to_tell": 3}, "mean_difference": 10.0, "mean_absolute_difference_as_percent_of_the_mean_size": 8.6, "mean_absolute_difference_in_changes_between_members_as_percent_of_their_mean_size": null}, "LAK against r²SCAN": {"on_each_member's_sign": {"agree": 3, "disagree": 0}, "on_each_pair's_order": {"agree": 0, "disagree": 0, "too_close_to_tell": 3}, "mean_difference": 0.0, "mean_absolute_difference_as_percent_of_the_mean_size": 0.0, "mean_absolute_difference_in_changes_between_members_as_percent_of_their_mean_size": null}}}]}